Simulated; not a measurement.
{"formula": "AgInBi2", "space_group": "P4/mmm", "property": "Bader charges", "method": {"name": "r²SCAN+rVV10, with Bader's analysis of the density", "program": "our DFT code", "known_error": "In our tests on over 100 crystals, our DFT code's and VASP's mean charges of an element differed by 0.01 e in the median, and by about 0.3 e at most, in perchlorates, where our DFT code's match a calculation with all the electrons."}, "notes": ["A Bader charge is not an oxidation state: in a salt it's usually smaller, and in an alloy it also counts how the atoms share the space.", "Our own script averages the atoms' charges, and gives any maximum of the density on a bond between two like atoms of a non-metal or metalloid to those atoms.", "Electrons between the atoms, as in an electride, count as an atom's unless the density has a maximum there.", "The values leave out spin–orbit coupling."], "values": {"mean_charges_e": {"Ag": -0.07, "In": 0.14, "Bi": -0.04}, "mean_basin_volumes_Å3": {"Ag": 20.4, "In": 26.9, "Bi": 29.4}}, "structure": {"cell": {"a": 3.427, "c": 9.036}, "sites": [["Ag", "1a", 0, 0, 0], ["In", "1b", 0, 0, 0.5], ["Bi", "2h", 0.5, 0.5, 0.2215]], "relaxed_in": "r²SCAN+rVV10", "starting_structure": "a calculated one from the Alexandria database"}, "ground_state": {"method": "r²SCAN+rVV10", "program": "our DFT code", "energy_above_hull_meV_per_atom": 155, "magnetic_order": "none"}, "run_times": {"this_property": ["Our DFT code, r²SCAN+rVV10 single point with Bader charges (4 atoms, 1,960 k-points): 22 s on 4 vCPUs (AMD EPYC)."]}}